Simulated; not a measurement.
{"formula": "Cr2P2O7", "space_group": "C2/m", "property": "band gap", "method": {"name": "HSE06, without phonons or spin–orbit coupling", "program": "dft", "known_error": "In our tests on 44 magnetic insulators of 3d metals, HSE06 missed the measured gap, mostly an edge of absorption, by 0.7 eV on average, and was usually too wide."}, "notes": ["Whether the gap is direct is judged in the zone of the magnetic cell, which is twice as large as the crystal's primitive cell and folds its bands.", "Excitations within a partly filled d shell can absorb light far below this gap.", "The remaining notes are on the crystal's structure and ground state.", "r²SCAN+U can choose the wrong magnetic order, or give one to a crystal that really has none."], "structure": {"cell": {"a": 7.04, "b": 8.429, "c": 4.584, "beta": 108.35}, "sites": [["Cr", "4g", 0, 0.3118, 0], ["P", "4i", 0.1986, 0, 0.4097], ["O", "2c", 0, 0, 0.5], ["O", "4i", 0.3683, 0, 0.7189], ["O", "8j", 0.2022, 0.1497, 0.2299]], "relaxed_in": "r²SCAN+U (U = 1 eV on Cr)", "starting_structure": "a calculated one from the Alexandria database"}, "values": {"band_gap_eV": 4.12, "gap_type": "indirect", "least_direct_gap_eV": 4.24, "sizes_of_the_largest_moments_within_atomic_spheres_μB": {"Cr": 3.13}}, "ground_state": {"method": "r²SCAN+U", "program": "dft", "energy_above_hull_meV_per_atom": 45, "band_gap_eV": 2.25, "magnetic_order": "antiferromagnetic"}, "notes_on_the_results": {"notes": ["The remaining notes are on the crystal's structure and ground state.", "Another structure of this formula, a measured one (COD 2100551) in space group C2/c, lies 6 meV per atom below the crystal."]}, "run_times": {"this_property": ["HSE06 single point with band energies (22 atoms, 32 k-points, bands at 3 k-points, spin-polarised): 26 s on 16 vCPUs (AMD EPYC)."]}}